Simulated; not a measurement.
{"material": "Fd-3m TiW(111) [bcc (111)] on Pnma HfSi(001)", "family": "joints between two conductors", "design": {"substrate": "HfSi", "film": "TiW", "fit": 1}, "method": "One abrupt interface between two stoichiometric slabs in vacuum, at 0 K, with the film strained to the substrate. Indices are on the axes of each space group's standard setting. Each crystal was relaxed beforehand in r²SCAN+rVV10 in VASP. The learned potential PET-MAD ranked its faces and endings, and with D3 chose the arrangement, and but for magnetic metals and some other magnets set the film's thinning and inner displacements and each slab's far face, which DFT holds as they are. r²SCAN+rVV10 in our DFT code (PAW, 480 eV, dipole correction) relaxed up to 6 Å on each side of the interface, and the same atoms of each slab alone, for up to three pairs of endings. The values are those of the pair with the highest work of separation less the cost of its two cuts, which is the potential's less what the bare slabs gain in DFT.", "check_against_measurements": {"summary": "The works were compared with published values for 30 pairs. The 6 pairs of solid elements, whose values rest on estimated surface energies, were 0.27 J/m² off (root mean square), but the 24 of a metal on a carbide, nitride or boride, mostly measured as liquid drops and then raised by 28% (the median by which the solid metals' calculated surface energies exceed their liquids' measured surface tensions), were 1.3 J/m² too high on average, and their differences hardly beat predicting none (1.15 against 1.26 J/m²). The work functions of 41 faces, nearly all of elements, were 0.31 eV off, and 0.11 eV too low on average. Works between other compounds, and the distance, are unchecked. About a fifth of the library was added after this comparison: most of its magnets, ordered alloys and semimetals, every crystal of over 24 atoms, and those with Pr, Nd or a noble gas.", "properties": {"work of separation": {"bar": "missed, with an error in a change of 1.18 J/m², against a bar of 0.45 and 1.44 for predicting no change", "least_change_taken_as_resolved": "1.45 J/m²"}, "contact potential": {"bar": "missed, with an error in a change of 0.41 eV, against a bar of 0.30 and 0.82 for predicting no change", "least_change_taken_as_resolved": "0.45 eV"}}}, "warnings": ["Under this face, TiW's ordered cell has planes with unlike shares of Ti and W, where a random alloy's are alike. So its bare levels and the values belong to this ordering and ending, and needn't be the alloy's.", "TiW is a small ordered cell, which stands for a crystal whose mixed atoms are usually disordered.", "Nothing tests how far the two crystals would react in time, or whether this interface could be grown. Other faces, endings or oxygen contents can give very different values."], "caution": "Some of these results are doubtful; see the notes after them.", "substrate": {"formula": "HfSi", "space_group": "Pnma", "lattice_lengths_A": [6.853, 3.761, 5.218], "face": "(001)", "cells_in_the_ending": 1, "outer_planes_before_relaxing": "HfSi, HfSi at 1.3 Å, HfSi at 2.6 Å", "on_the_relaxed_bare_face": "each element's outermost atom lies at a depth of 0.0 Å for Si and 0.1 Å for Hf", "bare_work_function_eV": 3.79}, "film": {"formula": "TiW", "space_group": "Fd-3m", "lattice_lengths_A": [6.341, 6.341, 6.341], "face": "(111)", "cells_in_the_ending": 1, "outer_planes_before_relaxing": "Ti, W at 0.9 Å, W at 1.8 Å, Ti at 2.7 Å", "on_the_relaxed_bare_face": "each element's outermost atom lies at a depth of 0.0 Å for Ti and 1.0 Å for W", "note": "The lattice lengths are the unstrained crystal's, and the bare levels the strained film's.", "bare_work_function_eV": 3.27}, "fit": "3 cells of TiW(111) on 2 of HfSi(001), with [11-2] along [010], in 51.5 Å² and 88 atoms; the film is strained by +1.9% and −3.1% in the plane and +0.8% along its normal", "values": {"work_of_separation_J_per_m2": 3.63, "shortest_distance_across_A": 2.52, "contact_potential_eV": -0.52}, "standard_errors": {"work_of_separation_J_per_m2": 0.06, "contact_potential_eV": 0.1, "shortest_distance_across_A": 0.03}, "definitions": {"work_of_separation_J_per_m2": "The energy to part the interface into two relaxed slabs, with the film still strained.", "shortest_distance_across_A": "The shortest distance between an atom of the substrate and one of the film.", "contact_potential_eV": "The film's work function less the substrate's, on the bare faces that join.", "standard_errors": "Rough allowances for tied endings, a field in a slab, charge in r²SCAN's bands or a semimetal's gap on the k-mesh. They aren't statistical, and leave out the method's own error."}, "search": ["the learned potential PET-MAD, with D3's dispersion, relaxed 30 placings of 3 pairs of endings, and has a work of separation of 4.05 J/m² for this one", "HfSi ends, before relaxing and in one cell of its face, in HfSi, HfSi at 1.3 Å, HfSi at 2.6 Å", "TiW ends, before relaxing and in one cell of its face, in Ti, W at 0.9 Å, W at 1.8 Å, Ti at 2.7 Å", "TiW's indices are on its ordered cell's axes, and its (111) is the (111) face of its parent bcc"], "other_endings": ["in the same DFT with TiW ending in Ti, Ti at 0.9 Å, W at 1.8 Å, W at 2.7 Å, which ranks 0.05 J/m² behind: contact potential −0.32 eV and work of separation 3.75 J/m², with a bare work function of 3.47 eV for TiW and Ti–Si nearest across (its joined cell's furthest atom, of Ti, moved 1.85 Å; less sure, for a rearranged joined cell)", "in the same DFT with TiW ending in W, W at 0.9 Å, Ti at 1.8 Å, Ti at 2.7 Å, which ranks 0.32 J/m² behind: contact potential +0.65 eV and work of separation 3.59 J/m², with a bare work function of 4.44 eV for TiW and W–Si nearest across (its joined cell's furthest atom, of Si, moved 0.46 Å)", "another pair of endings ties with the first, in this ranking or in the potential's alone, so its values could have come first"], "bonding": "shortest distance across 2.52 Å (Ti–Si, the film's atom first); contacts within 1.17 times their covalent radii and 0.7 Å of both atoms' shortest: Ti–Si 13.6 per nm² at 2.52–2.81 Å, W–Si 13.6 per nm² at 2.57–3.13 Å, Ti–Hf 5.8 per nm² at 2.65–2.83 Å, W–Hf 5.8 per nm² at 2.73–3.24 Å", "structure": {"cell_A": [[-7.522, 0.0, 0.0], [-3.761, -6.853, 0.0], [0.0, 0.0, 40.32]], "symbols": "Hf Si Si Hf Hf Si Si Hf Hf Si Si Hf Hf Si Si Hf Hf Si Si Hf Hf Si Si Hf Hf Si Si Hf Hf Si Si Hf Hf Si Si Hf Hf Si Si Hf Ti W W Ti Ti W W Ti Ti W W Ti Ti W W Ti Ti W W Ti Ti W W Ti Ti W W Ti Ti W W Ti Ti W W Ti Ti W W Ti Ti W W Ti Ti W W Ti", "substrate_atoms": 40, "positions_from_the_learned_potential_A": [[-6.58, -4.81, 6.9], [-4.7, -6.61, 6.79], [-4.7, -3.1, 7.82], [-6.58, -1.17, 8.03], [-4.7, -5.62, 9.37], [-6.58, -3.69, 9.39], [-6.58, -0.28, 10.59], [-4.7, -2.21, 10.62], [-6.58, -4.63, 11.95], [-4.7, -6.56, 12.02], [-4.7, -3.13, 13.17], [-6.58, -1.2, 13.25], [-4.72, -5.63, 14.54], [-6.57, -3.72, 14.65], [-6.56, -0.25, 15.73], [-4.68, -2.26, 15.91], [-6.66, -4.62, 17.36], [-4.7, -6.51, 17.15], [-4.69, -3.24, 18.63], [-6.73, -1.41, 18.2], [-2.82, -4.81, 6.9], [-8.46, -6.61, 6.79], [-8.46, -3.1, 7.82], [-2.82, -1.17, 8.03], [-8.46, -5.62, 9.37], [-2.82, -3.69, 9.39], [-2.82, -0.28, 10.59], [-8.46, -2.21, 10.62], [-2.82, -4.63, 11.95], [-8.46, -6.56, 12.02], [-8.46, -3.13, 13.17], [-2.82, -1.2, 13.25], [-8.44, -5.63, 14.56], [-2.83, -3.71, 14.56], [-2.83, -0.27, 15.84], [-8.46, -2.2, 15.78], [-2.87, -4.59, 17.06], [-8.46, -6.67, 17.3], [-8.04, -3.21, 19.96], [-2.28, -1.53, 18.49], [-4.59, -5.66, 33.53], [-9.59, -5.67, 32.53], [-3.3, -3.38, 31.82], [-4.55, -5.66, 30.84], [-9.55, -5.66, 29.89], [-3.28, -3.37, 28.99], [-4.53, -5.66, 28.08], [-9.54, -5.66, 27.15], [-3.28, -3.37, 26.23], [-4.53, -5.66, 25.31], [-9.53, -5.65, 24.42], [-3.25, -3.39, 23.47], [-4.57, -5.61, 22.48], [-9.51, -5.66, 21.78], [-3.16, -3.39, 20.67], [-9.24, -5.4, 19.3], [-8.35, -3.38, 33.53], [-5.83, -3.38, 32.53], [-7.06, -1.09, 31.82], [-8.31, -3.37, 30.84], [-5.79, -3.37, 29.89], [-7.04, -1.09, 28.99], [-8.29, -3.37, 28.08], [-5.78, -3.37, 27.15], [-7.04, -1.09, 26.23], [-8.29, -3.37, 25.31], [-5.77, -3.37, 24.36], [-7.03, -1.07, 23.48], [-8.25, -3.36, 22.57], [-5.76, -3.35, 21.52], [-7.02, -1.01, 20.87], [-4.52, -0.98, 19.9], [-4.59, -1.09, 33.53], [-2.07, -1.1, 32.53], [-7.06, -5.66, 31.82], [-4.55, -1.09, 30.84], [-2.03, -1.09, 29.89], [-7.04, -5.66, 28.99], [-4.53, -1.09, 28.08], [-2.02, -1.09, 27.15], [-7.04, -5.66, 26.23], [-4.53, -1.09, 25.31], [-2.02, -1.09, 24.38], [-7.01, -5.66, 23.48], [-4.46, -1.12, 22.57], [-2.01, -1.11, 21.59], [-6.99, -5.61, 20.73], [-4.53, -5.7, 19.62]], "relaxed_positions_A": [[-6.58, -4.81, 6.9], [-4.7, -6.61, 6.79], [-4.7, -3.1, 7.82], [-6.58, -1.17, 8.03], [-4.7, -5.62, 9.37], [-6.58, -3.69, 9.39], [-6.58, -0.28, 10.59], [-4.7, -2.21, 10.62], [-6.58, -4.63, 11.95], [-4.7, -6.56, 12.02], [-4.7, -3.13, 13.17], [-6.58, -1.2, 13.25], [-4.72, -5.64, 14.55], [-6.58, -3.73, 14.69], [-6.56, -0.28, 15.75], [-4.68, -2.26, 15.94], [-6.69, -4.6, 17.38], [-4.72, -6.5, 17.21], [-4.67, -3.24, 18.65], [-6.73, -1.37, 18.26], [-2.82, -4.81, 6.9], [-8.46, -6.61, 6.79], [-8.46, -3.1, 7.82], [-2.82, -1.17, 8.03], [-8.46, -5.62, 9.37], [-2.82, -3.69, 9.39], [-2.82, -0.28, 10.59], [-8.46, -2.21, 10.62], [-2.82, -4.63, 11.95], [-8.46, -6.56, 12.02], [-8.46, -3.13, 13.17], [-2.82, -1.2, 13.25], [-8.45, -5.64, 14.56], [-2.82, -3.72, 14.59], [-2.83, -0.27, 15.85], [-8.46, -2.21, 15.8], [-2.9, -4.6, 17.05], [-8.47, -6.64, 17.34], [-8.06, -3.13, 20.06], [-2.24, -1.65, 18.46], [-4.58, -5.61, 33.59], [-9.58, -5.62, 32.58], [-3.29, -3.33, 31.88], [-4.54, -5.61, 30.89], [-9.55, -5.61, 29.95], [-3.27, -3.32, 29.04], [-4.52, -5.61, 28.13], [-9.53, -5.61, 27.21], [-3.27, -3.32, 26.28], [-4.52, -5.61, 25.36], [-9.53, -5.59, 24.46], [-3.27, -3.34, 23.52], [-4.59, -5.57, 22.53], [-9.51, -5.59, 21.81], [-3.19, -3.3, 20.75], [-9.27, -5.33, 19.33], [-8.34, -3.33, 33.59], [-5.82, -3.33, 32.58], [-7.05, -1.04, 31.88], [-8.3, -3.32, 30.89], [-5.78, -3.32, 29.95], [-7.03, -1.04, 29.04], [-8.28, -3.32, 28.13], [-5.77, -3.32, 27.21], [-7.03, -1.04, 26.28], [-8.28, -3.32, 25.36], [-5.77, -3.31, 24.42], [-7.03, -1.0, 23.54], [-8.24, -3.28, 22.67], [-5.77, -3.29, 21.57], [-7.0, -0.93, 20.94], [-4.47, -0.92, 19.9], [-4.58, -1.04, 33.59], [-2.06, -1.05, 32.58], [-7.05, -5.61, 31.88], [-4.54, -1.04, 30.89], [-2.02, -1.04, 29.95], [-7.03, -5.61, 29.04], [-4.52, -1.04, 28.13], [-2.01, -1.04, 27.21], [-7.03, -5.61, 26.28], [-4.52, -1.04, 25.36], [-2.02, -1.04, 24.44], [-6.99, -5.6, 23.53], [-4.48, -1.09, 22.6], [-2.01, -1.05, 21.63], [-6.99, -5.52, 20.8], [-4.59, -5.7, 19.67]], "largest_force_eV_per_A": 0.044}, "notes_on_the_results": {"warnings": ["The joined cell has rearranged, moving an atom of Si in HfSi by 1.7 Å and an atom of Ti in TiW by 2.3 Å, and another search could end elsewhere."]}, "run_times": ["structure search with the learned potential PET-MAD and D3 (88 atoms): 131 s on 16 vCPUs (AMD EPYC).", "r²SCAN+rVV10 relaxation of a slab in our DFT code, 7 runs (40 to 88 atoms): 47 to 336 s each on 16 vCPUs (AMD EPYC, Intel Xeon).", "r²SCAN+rVV10 single point of a slab in our DFT code, 7 runs (40 to 88 atoms): 54 to 620 s each on 16 vCPUs (AMD EPYC, Intel Xeon)."]}